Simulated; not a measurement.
{"formula": "C3H4BN2Cl3", "space_group": "P-1", "property": "point defect", "of": {"defect": "B vacancy"}, "method": {"name": "r²SCAN+rVV10 supercell at one k-point, searched from several starting structures in PBEsol, corrected for its size, and set against HSE06's band edges", "program": "VASP 6.6.1, with our DFT code for the band edges and the permittivity, and pydefect 0.10.1 for the correction"}, "notes": ["Charges from +3 to −3 were calculated, in a supercell of 78 atoms whose images lie 10.6 Å apart. There, at one mean-value k-point, away from Γ, VASP relaxed 19 defect structures with PBEsol, and then, with r²SCAN+rVV10, the best at each charge that the defect held. A relaxation stops, often at its first step in the second functional, once it is predicted to gain under 4 meV more in the first or 8 meV in the second, and that gain is counted. One that runs out of steps may have up to 50 meV left. The size correction (after Kumagai and Oba) uses a static permittivity of 3.2 to 4.1 by axis.", "Only the nearest neighbours are listed, so longer bonds may be left out.", "The remaining notes are on the crystal's structure and ground state.", "In a crystal of molecules, the gap in r²SCAN+rVV10 was typically 35 to 45% narrower than by G₀W₀ in our tests."], "caution": "Some of these results are doubtful; see the notes after them.", "values": {"stable_charges": null, "transition_levels": null, "formation_energy_with_fermi_level_at_valence_band_top_eV": null, "formation_energy_with_fermi_level_in_mid_gap_eV": null}, "structure": {"cell": {"a": 5.986, "b": 7.166, "c": 8.467, "alpha": 84.48, "beta": 80.77, "gamma": 71.25}, "sites": [["C", "2i", 0.0252, 0.1388, 0.3188], ["C", "2i", 0.0538, 0.6624, 0.6693], ["C", "2i", 0.3006, 0.74, 0.7969], ["H", "2i", 0.0198, 0.4324, 0.382], ["H", "2i", 0.1263, 0.0414, 0.7898], ["H", "2i", 0.1768, 0.0269, 0.3588], ["H", "2i", 0.4476, 0.7313, 0.8589], ["B", "2i", 0.402, 0.3688, 0.7608], ["N", "2i", 0.1318, 0.9051, 0.7619], ["N", "2i", 0.2573, 0.5884, 0.7419], ["Cl", "2i", 0.2551, 0.251, 0.9363], ["Cl", "2i", 0.2942, 0.6513, 0.2042], ["Cl", "2i", 0.4097, 0.2437, 0.5769]], "relaxed_in": "r²SCAN+rVV10", "starting_structure": "a measured one from the Crystallography Open Database"}, "ground_state": {"method": "r²SCAN+rVV10", "program": "our DFT code", "energy_above_hull_meV_per_atom": 143, "magnetic_order": "none"}, "notes_on_the_results": {"notes": ["The band edges are HSE06's, by our DFT code, 5.7 eV apart. Aligned by the mean electrostatic potential, HSE06's valence-band top lies 0.47 eV below r²SCAN+rVV10's, and its conduction-band bottom 0.45 eV above r²SCAN+rVV10's, whose gap is 4.78 eV with the supercell's settings. Unless it is said below, a deep level stays put while those edges move, so its depth changes by that edge's shift.", "The defect's levels aren't settled, since at a charge of +3 and −3 the whole cell rearranged. Started from the same rearrangement, the perfect supercell gains nothing that matters in PBEsol, so the rearrangement is the defect's own, and reaches too far for this cell.", "The study goes on without counting those runs of the defect, so none of the numbers below is settled. That leaves no calculated state at a charge of +3 and −3, though one there may be stable. It may lie far lower, so any formation energy below may be far too high, and any charge beyond those that were calculated is a guess. As the Fermi level rises through the gap, the defect's charge goes from +1 to 0, then −1, then −2. (+1/0) lies 1.18 eV above the valence-band top and 4.52 eV below the conduction-band bottom. (0/−1) lies 2.83 eV above the valence-band top and 2.86 eV below the conduction-band bottom. (−1/−2) lies 3.68 eV above the valence-band top and 2.02 eV below the conduction-band bottom.", "At a charge of +1, one Cl atom nearby moves 1.0 Å, and then has 1 N at 1.68 Å, while 2 other Cl atoms move 0.5 to 0.9 Å, and 4 atoms have between them formed 1 Cl–N bond of 1.68 Å and 1 Cl–Cl bond of 2.01 Å. At a charge of 0, with one unpaired electron and 97% of the atoms' spin on two Cl, one Cl atom nearby moves 1.0 Å, and then has 1 N at 1.66 Å. At a charge of −1, one H atom nearby moves 1.1 Å, and then has 1 N at 1.07 Å, while 4 other H atoms move 0.5 to 0.6 Å, and two Cl have formed a bond of 1.98 Å. At a charge of −2, with one unpaired electron and 97% of the atoms' spin on two Cl, one H atom nearby moves 1.0 Å, and then has 1 N at 1.07 Å, while 3 other H atoms move 0.6 to 0.7 Å.", "Formation energy, not settled: 3.26 eV with the Fermi level in mid-gap (2.10 eV at the valence-band top and −1.60 eV at the conduction-band bottom), with a chemical potential, counted from the element at 0 K, of −2.82 eV for B, in equilibrium with solid BN from the Materials Project, solid NH₄Cl from the Materials Project and solid BNH₃Cl₃ (structure by analogy). By these energies the crystal can't form from Cl₂, H₂ and N₂ at 1000 K and 1 bar (−1.20 eV for Cl, −0.71 eV for H and −1.03 eV for N), so, of the growths that its competing phases allow, the one that needs the least of those gases is taken, whether or not it is the best. Where the energy is below zero, the defect would form until it had moved the Fermi level. These energies put the crystal 141 meV per atom above its competing phases of other formulas, so it is taken as level with them, which narrows the chemical potentials' range or fixes them.", "At a charge of 0 the defect can capture an electron from the conduction-band bottom, which frees 2.86 eV. Its luminescence isn't settled, since its levels aren't, so these numbers are only for information. The atoms then move, by 14.2 amu^½ Å in mass-weighted distance, and give 1.01 eV to phonons, so the emission peaks at 1.85 eV. Of that relaxation, 0.13 eV is the correction for the cell's size, mostly for the ions' polarisation beyond it. The motion and its forces are only those within the cell. By the forces that set off that motion, the phonons' mean energy is 60 meV, and so the Huang–Rhys factor is 17. That makes the band 0.58 eV wide at half its height in the cold, and 0.64 eV at 300 K. The two states' parabolas cross 0.85 eV up, which is the classical barrier to capture without light. Any error in HSE06's gap passes into these energies.", "At a charge of +3, 0 and −3 at least one starting structure didn't settle, or rearranged the whole cell, and is left out.", "These further numbers aren't settled. States at a charge of +3 and −3 aren't counted, since the whole cell rearranged. If they are counted, then by r²SCAN+rVV10's own states, at +3, +1, 0, −1, −2 and −3, (−2/−3) lies 1.42 eV below the conduction-band bottom, and the uncounted state at a charge of +3 misses being stable by 3.62 eV. A carrier in a wide orbital is counted from its band edge there, and moves with it from r²SCAN to HSE06. The energy of so spread a hole depends on the cell. At its one k-point, the perfect crystal's highest filled level lies 0.08 eV below the valence-band top."], "on_the_method": {"known_error": "This sort of defect wasn't checked systematically, but donors' levels deeper than 0.1 eV were 0.4 eV from measured ones on average, and anion vacancies' 0.6 eV; formation energies were 0.5 eV off for Schottky and Frenkel pairs, nearly all in halides, and a like calculation of neutral oxygen vacancies was 0.8 eV off."}}, "run_times": {"this_property": ["Our DFT code, r²SCAN single point (26 atoms, 32 k-points): 13 s on 4 vCPUs (AMD EPYC).", "Our DFT code, r²SCAN single point (26 atoms, 140 k-points): 17 s on 16 vCPUs (AMD EPYC).", "Our DFT code, r²SCAN single point with band energies, 4 runs (26 atoms): from 7 s (32 k-points, bands at 31 k-points) to 13 s (32 k-points, bands at 131 k-points) on 16 vCPUs, summing to 38 s.", "Our DFT code, HSE06 single point with band energies (26 atoms, 18 k-points, bands at 2 k-points): 1.8 min on 16 vCPUs (Intel Xeon).", "Our DFT code, r²SCAN DFPT Γ-point phonons, permittivity and Born charges with their ground state (26 atoms, 32 k-points, further k-points of its own for the field's response): 63 s on 16 vCPUs (Intel Xeon).", "pydefect, finite-size charge corrections, 25 runs: 2 to 3 s each on 4 vCPUs (AMD EPYC), summing to 53 s.", "Its runs, timed or not, include those on the perfect crystal, and any on an element, but not those behind its hull of competing phases."]}}